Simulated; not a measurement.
{"formula": "Mg11Mn2O13", "space_group": "Immm", "property": "band gap and magnetic moments under pressure", "method": {"name": "r²SCAN+U (U = 1.7 eV on Mn), from cells of slightly less and more volume with the shape and atoms relaxed, at 0 K", "program": "dft", "known_error": "In our tests of r²SCAN on nine mostly stiff crystals without moments, the gap's dE/d ln V was on average 1.0 eV from the measured one and its dE/dP 7 meV per GPa, though a soft crystal's error per GPa can be many times that, and those tests say nothing of a magnet's slopes."}, "notes": ["The remaining notes are on the crystal's structure and ground state.", "In our tests on oxides of divalent Mn or Ni, the gap in r²SCAN with a U was mostly too narrow, by up to 1.8 eV.", "r²SCAN+U can choose the wrong magnetic order, or give one to a crystal that really has none."], "structure": {"cell": {"a": 2.995, "b": 4.248, "c": 39.133}, "sites": [["Mg", "2a", 0, 0, 0], ["Mg", "4i", 0, 0, 0.0755], ["Mg", "4i", 0, 0, 0.2314], ["Mg", "4i", 0, 0, 0.3072], ["Mg", "4i", 0, 0, 0.3861], ["Mg", "4i", 0, 0, 0.4621], ["Mn", "4i", 0, 0, 0.1534], ["O", "2d", 0.5, 0, 0.5], ["O", "4j", 0.5, 0, 0.0377], ["O", "4j", 0.5, 0, 0.1123], ["O", "4j", 0.5, 0, 0.1946], ["O", "4j", 0.5, 0, 0.2695], ["O", "4j", 0.5, 0, 0.3467], ["O", "4j", 0.5, 0, 0.4239]], "relaxed_in": "r²SCAN+U (U = 1.7 eV on Mn)", "starting_structure": "a calculated one from the Materials Project"}, "values": {"gap_slope_with_pressure_meV_per_GPa": 27.0, "gap_slope_with_log_volume_eV": -4.45, "least_direct_gap_slope_with_log_volume_eV": -4.95, "log_moment_slope_with_log_volume": 0.11, "hydrostatic_bulk_modulus_GPa": 165}, "ground_state": {"method": "r²SCAN+U", "program": "dft", "energy_above_hull_meV_per_atom": 13, "band_gap_eV": 3.31, "magnetic_order": "antiferromagnetic"}, "notes_on_the_results": {"notes": ["With 2% less and more volume (steps of 0.02 in ln V), and the shape and atoms relaxed, in the same magnetic order, the pressure changes by +3.44 and −3.17 GPa, which is a bulk modulus of 165 GPa. Each 1% of volume changes a by 0.34%, b by 0.33% and c by 0.33%.", "The r²SCAN+U gap changes by +90 meV when squeezed and by −88 meV when stretched, so dE/d ln V is −4.45 eV and dE/dP is 27.0 meV per GPa.", "The least direct gap changes by +100 meV when squeezed and by −98 meV when stretched, so its dE/d ln V is −4.95 eV and its dE/dP is 30.0 meV per GPa.", "The integral of the spin density's size, which is 0.37 μB per atom, changes by −0.23% when squeezed and by +0.22% when stretched, so d ln m/d ln V is 0.11."]}, "run_times": {"this_property": ["r²SCAN+U relaxation in a fixed cell, 7 runs (52 atoms, 84 k-points, spin-polarised): from 65 s (1 step) to 1.9 min (4 steps) on 16 vCPUs (AMD EPYC), summing to 9.7 min.", "r²SCAN+U single point with band energies, 3 runs (52 atoms, 84 k-points, spin-polarised): from 54 s (bands at 36 k-points) to 72 s (bands at 52 k-points) on 16 vCPUs (AMD EPYC), summing to 3.0 min.", "Together these used 3.4 vCPU-hours."]}}